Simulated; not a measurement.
{"series": "Core levels after a step on hydroxylated α-Al₂O₃(0001), with 15.3 bridging OH per nm²: HY replaces a surface OH with Y, releasing H₂O", "what_changes": "the molecule HY", "about": "These values are gathered from the members' own records, and the series may have further members that aren't given here. A pair of members is compared in the methods that have both. The methods disagree on it if two put it in opposite orders, each by more than any stated margin, and it's otherwise too close to tell if one is within that margin. Signs are counted likewise. A percentage is null where the mean size is within the margin. Agreement between methods doesn't show that they're right.", "quantities": [{"quantity": "O 1s binding energy from the clean face's vacuum level, in eV", "methods_and_checks": ["Plane-wave PAW DFT in VASP 6.6.1, as the difference of total energies with and without a core hole, corrected on a surface for the hole's periodic images. Each functional takes the same structure, which r²SCAN+rVV10 in our DFT code relaxed, mostly from a learned potential's proposal. Each element's binding energies are tied to one measured line, so the functionals' agreement on their size shows little, and it's their changes between members that test them. The runs have a frozen core, and on our test molecules r²SCAN's 2p shifts of Al, Si, P and S were on average 6 to 7% larger than all-electron PySCF's, by up to 0.6 eV, and some metals' were off by as large a share or more. A small shift whose initial- and final-state parts nearly cancel can be off by a larger one. A member with unlike atoms of an element gives the sort that its note names. Unless the quantity names an element, that atom can be of another element from one member to the next, as the one that binds comes first. Outside metals each face has its own zero, its vacuum level, so a change of binding energy between faces includes that of their potentials, and spectra wouldn't show it as it stands. Members can differ in their site and coverage, and their own records have the known errors."], "members": [{"member": "CF₃COOH", "note": "1s of O in C2F3O2, bonded to C, and to Al of the surface; its sort is unchecked against measurements", "r²SCAN": 536.78, "HSE06": 536.68, "PBEsol": 536.79}, {"member": "MeSO₃H", "note": "1s of O in CH3O3S, bonded to S, and to Al of the surface; its sort is unchecked against measurements", "r²SCAN": 536.56, "HSE06": 536.5, "PBEsol": 536.57}], "agreement": {"margin": 0.1, "all methods": {"on_each_member's_sign": {"agree": 2, "disagree": 0}, "on_each_pair's_order": {"agree": 1, "disagree": 0}}, "HSE06 against r²SCAN": {"on_each_member's_sign": {"agree": 2, "disagree": 0}, "on_each_pair's_order": {"agree": 1, "disagree": 0}, "mean_difference": -0.08, "mean_absolute_difference_as_percent_of_the_mean_size": 0.0, "mean_absolute_difference_in_changes_between_members_as_percent_of_their_mean_size": 18.2}, "PBEsol against r²SCAN": {"on_each_member's_sign": {"agree": 2, "disagree": 0}, "on_each_pair's_order": {"agree": 1, "disagree": 0}, "mean_difference": 0.01, "mean_absolute_difference_as_percent_of_the_mean_size": 0.0, "mean_absolute_difference_in_changes_between_members_as_percent_of_their_mean_size": 0.0}}}, {"quantity": "C 1s binding energy from the clean face's vacuum level, in eV", "methods_and_checks": ["Plane-wave PAW DFT in VASP 6.6.1, as the difference of total energies with and without a core hole, corrected on a surface for the hole's periodic images. Each functional takes the same structure, which r²SCAN+rVV10 in our DFT code relaxed, mostly from a learned potential's proposal. Each element's binding energies are tied to one measured line, so the functionals' agreement on their size shows little, and it's their changes between members that test them. The runs have a frozen core, and on our test molecules r²SCAN's 2p shifts of Al, Si, P and S were on average 6 to 7% larger than all-electron PySCF's, by up to 0.6 eV, and some metals' were off by as large a share or more. A small shift whose initial- and final-state parts nearly cancel can be off by a larger one. A member with unlike atoms of an element gives the sort that its note names. Unless the quantity names an element, that atom can be of another element from one member to the next, as the one that binds comes first. Outside metals each face has its own zero, its vacuum level, so a change of binding energy between faces includes that of their potentials, and spectra wouldn't show it as it stands. Members can differ in their site and coverage, and their own records have the known errors."], "members": [{"member": "CF₃COOH", "note": "1s of C in C2F3O2, bonded to 2 O and C; its own record has a doubt; its sort is unchecked against measurements. Its energy was slow to settle, probably as electrons drifted into a level that the hole pulls down, so every functional's value may include some or all of that transfer. Its values, but for PBEsol's, are from a second start, which stops sooner, with less transfer of electrons, and where a transfer is real the first may be the better.", "r²SCAN": 293.4, "HSE06": 293.68, "PBEsol": 293.16}, {"member": "EtSH", "note": "1s of C in C2H5S, bonded to 2 H, C and S; its sort is unchecked against measurements", "r²SCAN": 289.19, "HSE06": 289.19, "PBEsol": 289.22}, {"member": "MeSO₃H", "note": "1s of C in CH3O3S, bonded to 3 H and S; its sort is unchecked against measurements", "r²SCAN": 289.81, "HSE06": 289.85, "PBEsol": 289.76}, {"member": "aniline", "note": "1s of C in C6H6N, bonded to N and 2 C", "r²SCAN": 289.61, "HSE06": 289.71, "PBEsol": 289.64}], "agreement": {"margin": 0.1, "all methods": {"on_each_member's_sign": {"agree": 4, "disagree": 0}, "on_each_pair's_order": {"agree": 6, "disagree": 0}}, "HSE06 against r²SCAN": {"on_each_member's_sign": {"agree": 4, "disagree": 0}, "on_each_pair's_order": {"agree": 6, "disagree": 0}, "mean_difference": 0.105, "mean_absolute_difference_as_percent_of_the_mean_size": 0.0, "mean_absolute_difference_in_changes_between_members_as_percent_of_their_mean_size": 7.0}, "PBEsol against r²SCAN": {"on_each_member's_sign": {"agree": 4, "disagree": 0}, "on_each_pair's_order": {"agree": 6, "disagree": 0}, "mean_difference": -0.0575, "mean_absolute_difference_as_percent_of_the_mean_size": 0.0, "mean_absolute_difference_in_changes_between_members_as_percent_of_their_mean_size": 6.9}}}, {"quantity": "shift from the substrate's own line, of a surface atom that the species has changed, in eV", "methods_and_checks": ["Plane-wave PAW DFT in VASP 6.6.1, as the difference of total energies with and without a core hole, corrected on a surface for the hole's periodic images. Each functional takes the same structure, which r²SCAN+rVV10 in our DFT code relaxed, mostly from a learned potential's proposal. Each element's binding energies are tied to one measured line, so the functionals' agreement on their size shows little, and it's their changes between members that test them. The runs have a frozen core, and on our test molecules r²SCAN's 2p shifts of Al, Si, P and S were on average 6 to 7% larger than all-electron PySCF's, by up to 0.6 eV, and some metals' were off by as large a share or more. A small shift whose initial- and final-state parts nearly cancel can be off by a larger one. A member with unlike atoms of an element gives the sort that its note names. Unless the quantity names an element, that atom can be of another element from one member to the next, as the one that binds comes first. Outside metals each face has its own zero, its vacuum level, so a change of binding energy between faces includes that of their potentials, and spectra wouldn't show it as it stands. Members can differ in their site and coverage, and their own records have the known errors."], "members": [{"member": "CF₃COOH", "note": "2p3/2 of surface Al bonded to 5 O, and to O of the species; its sort is unchecked against measurements", "r²SCAN": 0.26, "HSE06": 0.26, "PBEsol": 0.25}, {"member": "EtSH", "note": "2p3/2 of surface Al bonded to 5 O, and to S of the species; its sort is unchecked against measurements", "r²SCAN": 0.19, "HSE06": 0.22, "PBEsol": 0.2}, {"member": "MeSO₃H", "note": "2p3/2 of surface Al bonded to 5 O, and to O of the species; its sort is unchecked against measurements", "r²SCAN": 0.31, "HSE06": 0.31, "PBEsol": 0.3}, {"member": "aniline", "note": "2p3/2 of surface Al bonded to 5 O, and to N of the species; the mean of 1 at -0.31 and 1 at 0.19 in r²SCAN", "r²SCAN": -0.06, "HSE06": -0.06, "PBEsol": -0.05}], "agreement": {"margin": 0.1, "all methods": {"on_each_member's_sign": {"agree": 3, "disagree": 0, "too_close_to_tell": 1}, "on_each_pair's_order": {"agree": 3, "disagree": 0, "too_close_to_tell": 3}}, "HSE06 against r²SCAN": {"on_each_member's_sign": {"agree": 3, "disagree": 0, "too_close_to_tell": 1}, "on_each_pair's_order": {"agree": 3, "disagree": 0, "too_close_to_tell": 3}, "mean_difference": 0.0075, "mean_absolute_difference_as_percent_of_the_mean_size": 3.7, "mean_absolute_difference_in_changes_between_members_as_percent_of_their_mean_size": 7.6}, "PBEsol against r²SCAN": {"on_each_member's_sign": {"agree": 3, "disagree": 0, "too_close_to_tell": 1}, "on_each_pair's_order": {"agree": 3, "disagree": 0, "too_close_to_tell": 3}, "mean_difference": 0.0, "mean_absolute_difference_as_percent_of_the_mean_size": 4.9, "mean_absolute_difference_in_changes_between_members_as_percent_of_their_mean_size": 6.8}}}, {"quantity": "S 2p3/2 binding energy from the clean face's vacuum level, in eV", "methods_and_checks": ["Plane-wave PAW DFT in VASP 6.6.1, as the difference of total energies with and without a core hole, corrected on a surface for the hole's periodic images. Each functional takes the same structure, which r²SCAN+rVV10 in our DFT code relaxed, mostly from a learned potential's proposal. Each element's binding energies are tied to one measured line, so the functionals' agreement on their size shows little, and it's their changes between members that test them. The runs have a frozen core, and on our test molecules r²SCAN's 2p shifts of Al, Si, P and S were on average 6 to 7% larger than all-electron PySCF's, by up to 0.6 eV, and some metals' were off by as large a share or more. A small shift whose initial- and final-state parts nearly cancel can be off by a larger one. A member with unlike atoms of an element gives the sort that its note names. Unless the quantity names an element, that atom can be of another element from one member to the next, as the one that binds comes first. Outside metals each face has its own zero, its vacuum level, so a change of binding energy between faces includes that of their potentials, and spectra wouldn't show it as it stands. Members can differ in their site and coverage, and their own records have the known errors."], "members": [{"member": "EtSH", "note": "2p3/2 of S in C2H5S, bonded to C, and to Al of the surface; its sort is unchecked against measurements", "r²SCAN": 165.31, "HSE06": 165.31, "PBEsol": 165.49}, {"member": "MeSO₃H", "note": "2p3/2 of S in CH3O3S, bonded to 3 O and C; its sort is unchecked against measurements", "r²SCAN": 172.75, "HSE06": 172.91, "PBEsol": 172.41}], "agreement": {"margin": 0.1, "all methods": {"on_each_member's_sign": {"agree": 2, "disagree": 0}, "on_each_pair's_order": {"agree": 1, "disagree": 0}}, "HSE06 against r²SCAN": {"on_each_member's_sign": {"agree": 2, "disagree": 0}, "on_each_pair's_order": {"agree": 1, "disagree": 0}, "mean_difference": 0.08, "mean_absolute_difference_as_percent_of_the_mean_size": 0.0, "mean_absolute_difference_in_changes_between_members_as_percent_of_their_mean_size": 2.2}, "PBEsol against r²SCAN": {"on_each_member's_sign": {"agree": 2, "disagree": 0}, "on_each_pair's_order": {"agree": 1, "disagree": 0}, "mean_difference": -0.08, "mean_absolute_difference_as_percent_of_the_mean_size": 0.2, "mean_absolute_difference_in_changes_between_members_as_percent_of_their_mean_size": 7.0}}}]}